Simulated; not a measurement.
{"series": "H as an interstitial at the grain boundaries of NiAl (CsCl type)", "what_changes": "the boundary", "about": "These values are gathered from the members' own records, and the series may have further members that aren't given here. A pair of members is compared in the methods that have both. The methods disagree on it if two put it in opposite orders, each by more than any stated margin, and it's otherwise too close to tell if one is within that margin. Signs are counted likewise. A percentage is null where the mean size is within the margin. Agreement between methods doesn't show that they're right.", "quantities": [{"quantity": "segregation energy, in eV: the guest's lowest form at the boundary less its lowest in the bulk, so negative where it's bound", "methods_and_checks": ["r²SCAN relaxations, from a learned potential's search, with the other methods as single points on those structures, scaled to their own lattices. They're at 0 K, with one guest in a small periodic cell. A guest is kept to its named sort of site, in the bulk too, though it may prefer another. In our tests on 6 cases in conducting compounds, twice the area moved the lowest segregation energy by 0.03 eV on average (3% of the mean size, and at most 0.05 eV), and the change in the work of separation by 0.02 eV on average (2% of the mean size, and at most 0.03 eV). Harder searches on other potentials found a form over 0.05 eV lower, in the bulk or at the boundary, in 1 of 20 random cases, and on the faces in 1 of 20. The wider cells were of NiAl, RuAl and TiN, the searches were in those, ZrN and TaN, and neither had a silicide or an antisite. An added guest in a conducting compound has many forms. Too few measurements could be compared to pass or fail our segregation energies in conducting compounds. Against the only one, a loosely measured free energy in NiAl, r²SCAN bound the guest too strongly, by 438% of the measured size."], "members": [{"member": "Σ3 (112)[1-10] symmetric tilt boundary", "r²SCAN": -0.36, "PBEsol": -0.33, "RPBE": -0.33}, {"member": "Σ3 (111)[1-10] symmetric tilt boundary", "r²SCAN": -0.66, "PBEsol": -0.61, "RPBE": -0.6}, {"member": "Σ7 (321)[-111] symmetric tilt boundary", "r²SCAN": -0.54, "PBEsol": -0.51, "RPBE": -0.47}, {"member": "Σ5 (210)[001] symmetric tilt boundary", "r²SCAN": -0.69, "PBEsol": -0.66, "RPBE": -0.62}, {"member": "Σ9 (221)[1-10] symmetric tilt boundary", "r²SCAN": -0.57, "PBEsol": -0.53, "RPBE": -0.52}, {"member": "Σ5 (310)[001] symmetric tilt boundary", "r²SCAN": -0.8, "PBEsol": -0.75, "RPBE": -0.69}], "agreement": {"margin": 0.05, "all methods": {"on_each_member's_sign": {"agree": 6, "disagree": 0}, "on_each_pair's_order": {"agree": 13, "disagree": 0, "too_close_to_tell": 2}}, "PBEsol against r²SCAN": {"on_each_member's_sign": {"agree": 6, "disagree": 0}, "on_each_pair's_order": {"agree": 13, "disagree": 0, "too_close_to_tell": 2}, "mean_difference": 0.0383, "mean_absolute_difference_as_percent_of_the_mean_size": 6.4, "mean_absolute_difference_in_changes_between_members_as_percent_of_their_mean_size": 6.2}, "RPBE against r²SCAN": {"on_each_member's_sign": {"agree": 6, "disagree": 0}, "on_each_pair's_order": {"agree": 13, "disagree": 0, "too_close_to_tell": 2}, "mean_difference": 0.065, "mean_absolute_difference_as_percent_of_the_mean_size": 10.8, "mean_absolute_difference_in_changes_between_members_as_percent_of_their_mean_size": 17.2}}}, {"quantity": "change in the ideal work of separation, in eV for each guest, when the boundary is parted into two free faces, with the guest in its lowest form on or just under either face", "methods_and_checks": ["r²SCAN relaxations, from a learned potential's search, with the other methods as single points on those structures, scaled to their own lattices. They're at 0 K, with one guest in a small periodic cell. A guest is kept to its named sort of site, in the bulk too, though it may prefer another. In our tests on 6 cases in conducting compounds, twice the area moved the lowest segregation energy by 0.03 eV on average (3% of the mean size, and at most 0.05 eV), and the change in the work of separation by 0.02 eV on average (2% of the mean size, and at most 0.03 eV). Harder searches on other potentials found a form over 0.05 eV lower, in the bulk or at the boundary, in 1 of 20 random cases, and on the faces in 1 of 20. The wider cells were of NiAl, RuAl and TiN, the searches were in those, ZrN and TaN, and neither had a silicide or an antisite. An added guest in a conducting compound has many forms. Too few measurements could be compared to pass or fail our changes to cohesion in conducting compounds. r²SCAN had the right sign for 0 of 2 guests that mechanical tests find to strengthen NiAl's boundaries, or for 2 of 2 with the guest left where the cut finds it. No other compound was checked."], "members": [{"member": "Σ3 (112)[1-10] symmetric tilt boundary", "r²SCAN": -1.03, "PBEsol": -0.88, "RPBE": -0.93}, {"member": "Σ3 (111)[1-10] symmetric tilt boundary", "note": "So its faces are metastable, and the value of a guest that disturbs them is unsure by up to about 0.7 eV.", "r²SCAN": -0.56, "PBEsol": -0.48, "RPBE": -0.53}, {"member": "Σ7 (321)[-111] symmetric tilt boundary", "r²SCAN": -0.74, "PBEsol": -0.61, "RPBE": -0.7}, {"member": "Σ5 (210)[001] symmetric tilt boundary", "note": "In r²SCAN, on the faces, the cell without the guest is magnetic, which may be an artefact.", "r²SCAN": -0.76, "PBEsol": -0.67, "RPBE": -0.69}, {"member": "Σ9 (221)[1-10] symmetric tilt boundary", "r²SCAN": -0.93, "PBEsol": -0.81, "RPBE": -0.82}, {"member": "Σ5 (310)[001] symmetric tilt boundary", "note": "In r²SCAN, on the faces, the cell without the guest is magnetic, which may be an artefact.", "r²SCAN": -0.74, "PBEsol": -0.66, "RPBE": -0.69}], "agreement": {"margin": 0.05, "all methods": {"on_each_member's_sign": {"agree": 6, "disagree": 0}, "on_each_pair's_order": {"agree": 12, "disagree": 0, "too_close_to_tell": 3}}, "PBEsol against r²SCAN": {"on_each_member's_sign": {"agree": 6, "disagree": 0}, "on_each_pair's_order": {"agree": 12, "disagree": 0, "too_close_to_tell": 3}, "mean_difference": 0.108, "mean_absolute_difference_as_percent_of_the_mean_size": 13.7, "mean_absolute_difference_in_changes_between_members_as_percent_of_their_mean_size": 18.0}, "RPBE against r²SCAN": {"on_each_member's_sign": {"agree": 6, "disagree": 0}, "on_each_pair's_order": {"agree": 12, "disagree": 0, "too_close_to_tell": 3}, "mean_difference": 0.0667, "mean_absolute_difference_as_percent_of_the_mean_size": 8.4, "mean_absolute_difference_in_changes_between_members_as_percent_of_their_mean_size": 20.4}}}]}